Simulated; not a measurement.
{"formula": "NaInBr4", "space_group": "P2_12_12_1", "property": "band gap", "method": {"name": "HSE06, without phonons or spin–orbit coupling, but for the values that name the coupling", "program": "dft", "known_error": "In our tests on 31 oxides and halides of Zn, Cd, Ga, In, Ge, Sn or Sb, HSE06's gap was nearly always narrower than the measured one, by 0.55 eV on average."}, "notes": ["HSE06's band edges were sought on its k-mesh, at points where the ground state's bands lie at or near their edges, and where its own levels pointed to a narrower gap. So a place that symmetry doesn't fix is usually taken from those bands, and is only rough.", "The change that spin–orbit coupling makes to the gap is from HSE06 made self-consistent with it.", "Coordinates of k are in the reciprocal axes of the conventional cell."], "structure": {"cell": {"a": 6.72, "b": 10.336, "c": 10.827}, "sites": [["Na", "4a", 0.0565, 0.0328, 0.145], ["In", "4a", 0.0289, 0.7431, 0.7867], ["Br", "4a", 0.1478, 0.5491, 0.9069], ["Br", "4a", 0.1527, 0.7529, 0.2086], ["Br", "4a", 0.1772, 0.9458, 0.8835], ["Br", "4a", 0.1876, 0.7427, 0.576]], "relaxed_in": "r²SCAN+rVV10", "starting_structure": "a measured one from the Crystallography Open Database"}, "values": {"band_gap_eV": 3.92, "gap_type": "indirect, but nearly direct", "valence_top_at": "near k = (0, 0.39, 0.24)", "conduction_bottom_at": "Γ", "least_direct_gap_eV": 3.93, "least_direct_gap_at": "Γ", "band_gap_with_spin_orbit_eV": 3.79, "gap_type_with_spin_orbit": "direct", "valence_top_with_spin_orbit_at": "Γ", "least_direct_gap_with_spin_orbit_eV": 3.79}, "ground_state": {"method": "r²SCAN+rVV10", "program": "dft", "energy_above_hull_meV_per_atom": 35, "band_gap_eV": 3.22, "magnetic_order": "none"}, "notes_on_the_results": {"notes": ["At their nearest, the two edges' k-points lie 0.28 Å⁻¹ apart."]}, "run_times": {"this_property": ["HSE06 single point with band energies, 2 runs (24 atoms): 50 s (8 k-points, bands at 5 k-points) and 69 s (12 k-points, bands at 7 k-points) on 32 vCPUs (AMD EPYC).", "r²SCAN+SOC single point with band energies (24 atoms, 12 k-points, with a search for the band edges over many further k-points): 44 s on 16 vCPUs (AMD EPYC).", "HSE06+SOC single point with band energies (24 atoms, 8 k-points, bands at 2 k-points): 5.0 min on 32 vCPUs (AMD EPYC).", "r²SCAN single point (24 atoms, 16 k-points): 23 s on 4 vCPUs (AMD EPYC).", "r²SCAN single point (24 atoms, 54 k-points): 14 s on 16 vCPUs (AMD EPYC).", "r²SCAN single point with band energies, 2 runs (24 atoms, 16 k-points): 15 s (bands at 14 k-points) and 27 s (bands at 48 k-points) on 16 vCPUs (AMD EPYC).", "Together these used 4.2 vCPU-hours."]}}